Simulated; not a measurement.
{"formula": "Ag2HgCdF8", "space_group": "F222", "property": "orbital make-up of the electronic states", "method": {"name": "r²SCAN, with Löwdin's projections of the states", "program": "our DFT code", "known_error": "In our tests on 61 crystals, our DFT code and VASP agreed within 0.05 eV on a centre and 1 point on a share nine times in ten, but another choice of orbitals often changes a share by 10 to 60% of itself, and typically moves a centre by 0.1 eV, or by 0.3 for an early metal's d and 0.7 for a metal's p."}, "notes": ["Our DFT code projects the states on free atoms' orbitals, made orthogonal by Löwdin's method, and our own script averages over energy, so counts and shares are approximate.", "A shell's centre is the mean energy of the middle 80% of its filled states, over all its element's atoms, and its marks are the means around their 10% and 90% points. Its count includes its share of the bonds, so a formally empty shell has one too.", "What a shell has below the lowest energy that is counted, as in the 2s bands of N, O and F, is left out, so its count can be short.", "In our tests against measurement (in arXiv:1505.05245 and arXiv:2007.11150), r²SCAN put the d states of Zn and Cd 1.6 to 3.2 eV too high.", "Energies are from the valence-band top, and states are counted down to −12 eV, or −17 for Hg 5d and Cd 4d. A shell may have gaps between its marks, so its centre is a mean and needn't be a level. Weight in a distant band can pull a mark far out, and the centre too.", "The shares of the highest filled and the lowest empty state are means over any states that are degenerate with them. Those within 0.3 eV can differ, since a flatter band nearby can outweigh that state.", "The rest of the states lies in shells that aren't named, such as most elements' outer s, or in no orbital, as between the atoms. Most metals' empty p shells aren't projected on, so their neighbours' counts and shares take in part of that weight.", "These states are calculated without spin–orbit coupling, which would split Hg 5d.", "The remaining notes are on the crystal's structure and ground state.", "r²SCAN can choose the wrong magnetic order, or give one to a crystal that really has none."], "caution": "The crystal's structure or ground state is in some doubt; see the notes after the results.", "structure": {"cell": {"a": 7.206, "b": 8.323, "c": 10.939}, "sites": [["Ag", "4a", 0, 0, 0], ["Ag", "4c", 0.25, 0.25, 0.25], ["Hg", "4d", 0.25, 0.25, 0.75], ["Cd", "4b", 0, 0, 0.5], ["F", "16k", 0.0277, 0.2243, 0.3754], ["F", "16k", 0.228, 0.0231, 0.8787]], "relaxed_in": "r²SCAN", "starting_structure": "a calculated one from the Alexandria database"}, "values": {"filled_shells": {"Ag 4d": {"electrons_per_atom": 9.3, "centre_eV": -2.16, "lower_mark_eV": -4.6, "upper_mark_eV": -0.5}, "Hg 5d": {"electrons_per_atom": 9.9, "centre_eV": -4.15, "lower_mark_eV": -5.4, "upper_mark_eV": -1.6}, "Cd 4d": {"electrons_per_atom": 10.0, "centre_eV": -5.93, "lower_mark_eV": -6.4, "upper_mark_eV": -3.7}, "F 2p": {"electrons_per_atom": 5.7, "centre_eV": -3.07, "lower_mark_eV": -5.2, "upper_mark_eV": -1.1}}, "shares_within_0.3_eV_of_the_valence_band_top_percent": {"F 2p": 50, "Ag 4d": 46, "Hg 5d": 2, "the rest": 2}, "shares_within_0.3_eV_of_the_conduction_band_bottom_percent": {"Ag 4d": 59, "F 2p": 38, "Hg 5d": 1, "the rest": 3}, "shares_of_the_highest_filled_state_percent": {"F 2p": 55, "Ag 4d": 39, "Hg 5d": 5, "the rest": 1}, "shares_of_the_lowest_empty_state_percent": {"Ag 4d": 63, "F 2p": 34, "Hg 5d": 1, "the rest": 2}, "other_spins_edge_below_the_valence_band_top_eV": 0.22, "other_spins_edge_above_the_conduction_band_bottom_eV": 1.21, "top_and_bottom_have_opposite_spins": true}, "ground_state": {"method": "r²SCAN", "program": "our DFT code", "energy_above_hull_meV_per_atom": 23, "magnetic_order": "ferromagnetic", "kind_of_order_is_decided_in_this_method": false}, "notes_on_the_results": {"notes": ["The remaining notes are on the crystal's structure and ground state.", "The magnetic order is undecided, since the lowest states are too close to rank with confidence.", "The gap depends on the order: in r²SCAN and on the same k-points, another state, with opposed spins and no net moment, has a gap that is 0.15 eV wider.", "Without a U, the gap in r²SCAN of a compound with moments on an open d shell can be several times too narrow."]}, "run_times": {"this_property": ["Our DFT code, r²SCAN single point with density of states (12 atoms, 5×5×5 k-mesh, 12×12×12 k-mesh for the density of states, spin-polarised): 66 s on 16 vCPUs (Intel Xeon)."]}}